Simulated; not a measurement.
{"formula": "C4H12N6O3", "space_group": "P-1", "property": "band gap", "method": {"name": "HSE06, without phonons or spin–orbit coupling, but for the values that name the coupling", "program": "dft", "known_error": "In our tests on crystals of molecules or rare-gas atoms, HSE06's gap was 2 to 4.6 eV narrower than our G₀W₀'s and 3.8 narrower than one measured band gap, though 0.3 above one edge of absorption."}, "notes": ["The nitrate ion also absorbs light near 4.1 eV, by an excitation within the ion, which a band gap leaves out (in water at 303 nm: Holliman et al., 2017, Sci. Rep. 7, 11105).", "HSE06's band edges were sought on its k-mesh, at points where the ground state's bands lie at or near their edges, and where its own levels pointed to a narrower gap. So a place that symmetry doesn't fix is usually taken from those bands, and is only rough.", "Coordinates of k are in the reciprocal axes of the conventional cell."], "structure": {"cell": {"a": 6.997, "b": 7.465, "c": 8.686, "alpha": 77.51, "beta": 73.39, "gamma": 85.83}, "sites": [["C", "2i", 0.1167, 0.3915, 0.2809], ["C", "2i", 0.2544, 0.5573, 0.9943], ["C", "2i", 0.3185, 0.6645, 0.2194], ["C", "2i", 0.3367, 0.7546, 0.4565], ["H", "2i", -0.0393, 0.4237, 0.2836], ["H", "2i", 0.133, 0.3791, 0.4035], ["H", "2i", 0.1381, 0.6506, 0.9614], ["H", "2i", 0.1339, 0.9215, 0.3687], ["H", "2i", 0.158, 0.262, 0.2399], ["H", "2i", 0.2111, 0.9952, 0.519], ["H", "2i", 0.2368, 0.423, 0.9705], ["H", "2i", 0.3372, 0.8659, 0.0102], ["H", "2i", 0.3999, 0.6107, 0.9191], ["H", "2i", 0.4114, 0.8134, 0.6488], ["H", "2i", 0.4628, 0.9059, 0.1466], ["H", "2i", 0.5167, 0.6071, 0.5866], ["O", "2i", 0.1035, 0.1384, 0.6861], ["O", "2i", 0.1235, 0.1687, 0.924], ["O", "2i", 0.3262, 0.9833, 0.7927], ["N", "2i", 0.1818, 0.0983, 0.8024], ["N", "2i", 0.2295, 0.9105, 0.4383], ["N", "2i", 0.2441, 0.5359, 0.1669], ["N", "2i", 0.3456, 0.6248, 0.3699], ["N", "2i", 0.384, 0.8202, 0.1126], ["N", "2i", 0.4329, 0.7245, 0.5719]], "relaxed_in": "r²SCAN+rVV10", "starting_structure": "a measured one from the Crystallography Open Database"}, "values": {"band_gap_eV": 4.84, "gap_type": "indirect", "valence_top_at": "zone-boundary point k = (0.5, 0, 0.5)", "conduction_bottom_at": "zone-boundary point k = (0.5, 0.5, 0.5)", "least_direct_gap_eV": 4.92, "least_direct_gap_at": "near k = (0.49, 0.14, 0.46)", "band_gap_with_spin_orbit_eV": 4.84}, "ground_state": {"method": "r²SCAN+rVV10", "program": "dft", "energy_above_hull_meV_per_atom": 258, "band_gap_eV": 3.72, "magnetic_order": "none"}, "notes_on_the_results": {"notes": ["Spin–orbit coupling doesn't change the gap in r²SCAN on this structure, and so is taken not to change HSE06's.", "The remaining notes are on the crystal's structure and ground state.", "Its volume ends 6% smaller than in the measured structure from which it began. The calculation leaves out thermal and zero-point expansion."]}, "run_times": {"this_property": ["HSE06 single point with band energies (50 atoms, 18 k-points, bands at 7 k-points): 21 s on 16 vCPUs (AMD EPYC).", "r²SCAN single point, 2 runs (50 atoms): 4 s (32 k-points) and 14 s (100 k-points) on 16 vCPUs (AMD EPYC).", "r²SCAN single point with band energies, 3 runs (50 atoms, 32 k-points): from 17 s (bands at 15 k-points) to 23 s (bands at 93 k-points) on 16 vCPUs (Intel Xeon), summing to 62 s.", "r²SCAN+SOC single point with band energies (50 atoms, 32 k-points, with a search for the band edges over many further k-points): 21 s on 16 vCPUs (AMD EPYC).", "Together these used 33 vCPU-minutes.", "Of these, the runs added for a study of the band edges with spin–orbit coupling (methods run: r²SCAN, r²SCAN+SOC) used 27 vCPU-minutes.", "A calculation may also rest on runs that weren't added for it."]}}